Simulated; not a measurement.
{"property": "binding energies and charge levels of a defect pair", "host": "monoclinic HfO₂", "formula": "HfO2", "space_group": "P2_1/c", "defect": "N on a site of O next to a vacancy of O", "symbol": "N_O–v_O", "method": "The defects' values and the gaps are calculated by DFT, and not measured. The main ones are the hybrid HSE06's, with PBE0's and r²SCAN's beside them where those were obtained. The program is the DFT code, a plane-wave PAW code, at 420 eV, with one mean-value k-point in each supercell. In every functional the cell is held at r²SCAN's lattice, and the host's sites and the distances between them are r²SCAN's. At each charge r²SCAN relaxed many starts in the small cell (sites, bonds made or broken, spins and random moves), and the best of those in the main cell. HSE06 then relaxed the best few at the charges that might be stable, with further starts where a carrier might settle on one atom. PBE0, whose gap is wider, relaxed HSE06's lowest states again. Charged cells have Kumagai and Oba's correction (Phys. Rev. B 89, 195205), by our own code, with the static permittivity. Band edges are the perfect crystal's in the same functional, a hybrid's from a coarse mesh plus r²SCAN's change to a fine one, and they aren't shifted to the measured gap. As a check of the size, r²SCAN's lowest structures were relaxed again in the large cell. There is no spin–orbit coupling, dispersion term or vibrational energy. Each run's spin is collinear and fixed. Open shells with no net spin were tried only on dangling bonds in a covalent crystal, or where some moments had turned over by themselves. Holes on separate anions were mostly tried only with parallel spins, so their net spin is undecided.", "known_error": "Against 60 measured levels of pairs, most of them in Si and none a deep one in an oxide, this method's HSE06 missed by 0.09 eV on average and by at most 0.42, so close levels or spins may be in the wrong order, and 14 of the 60 came out metastable or at or beyond a band's edge. Against 18 measured binding energies HSE06 missed by 0.21 eV on average and by at most 0.74, nearly always binding too strongly. Other functionals' values weren't checked against measurements. Levels in wide-gap oxides and nitrides are probably less sure, since they move with the share of exact exchange. The large cell moved about 95% of r²SCAN's levels and bindings by 0.09 eV or less, though it tends to move a layered host's further. Searching 61 defects again, with three times the random moves, found a lower state in HSE06 for 5 of them, by 0.2 to 0.5 eV, and at 7 of 183 stable charges.", "definitions": "The two parts are nearest neighbours of their kinds of site, and an interstitial lies beside its partner or on an atom beside it. A binding energy is the separate parts' energy less the pair's, so it's positive where they attract. At a fixed charge the parts share it in the cheapest way that their counted states allow, which may leave a hole (h⁺) or an electron (e⁻) to the crystal. At a given Fermi level each has its own stable charge, and electrons come and go at that level. A neutral defect is the lowest of its neutral state and its charged ones with their carriers given to the crystal, at the band's edge or self-trapped. Each charge has the lowest sites, shape and spin that were found for it, so a level may join states on unlike sites. Levels are thermodynamic. Stable charges, structures and unlabelled values are HSE06's. A level at or just beyond an edge is of a localised state, and may lie inside the real gap, above all where HSE06's is too narrow. Another functional's values are for the same charges, from its own valence band, and may lie outside its own gap. They're left out where no such state was obtained in it, or its lowest isn't counted. A state isn't counted if a carrier has over 30% of its weight spread on the far half of the atoms, so shallow, hydrogen-like levels are missing, and such a donor or acceptor shows as charged across the gap. Nor is one in which the host breaks down at an extreme charge, by joining its anions with more holes than the parts bring or by further atoms leaving their sites, though most that have a milder charge's shape do count, as do most pairs with v_O at +2. Such states weren't searched in full. A state's energy is its cell's less the perfect cell's, with its electrons exchanged at the valence band's top and no reservoir for its atoms. Its nearest atoms are in Å from its middle. An atom's moment is the spin in its share of the cell, which can be a neighbour's dangling bond's. A small v is a vacancy.", "notes_with_values_in_HSE06_unless_they_name_another_method": ["Some of these results are doubtful; see the notes after them."], "band_gap_eV": {"HSE06": 5.69, "PBE0": 6.45, "r2SCAN": 4.59}, "binding_energies": {"at_fixed_charge": [{"reaction": "N_O(+5) + v_O(+2) → N_O–v_O(+7)", "binding_eV": {"HSE06": -1.21, "PBE0": -1.22, "r2SCAN": -1.18, "r2SCAN_in_the_large_cell": -1.13}}, {"reaction": "N_O(+4) + v_O(+2) → N_O–v_O(+6)", "binding_eV": {"HSE06": -0.93, "PBE0": -0.93, "r2SCAN": -0.85, "r2SCAN_in_the_large_cell": -0.83}}, {"reaction": "N_O(+3) + v_O(+2) → N_O–v_O(+5)", "binding_eV": {"HSE06": -0.6, "PBE0": -0.6, "r2SCAN": -0.59, "r2SCAN_in_the_large_cell": -0.55}}, {"reaction": "N_O(+2) + v_O(+2) → N_O–v_O(+4)", "binding_eV": {"HSE06": -0.4, "PBE0": -0.4, "r2SCAN": -0.38, "r2SCAN_in_the_large_cell": -0.39}}, {"reaction": "N_O(+1) + v_O(+2) → N_O–v_O(+3)", "binding_eV": {"HSE06": 0.19, "PBE0": 0.19, "r2SCAN": 0.21, "r2SCAN_in_the_large_cell": 0.2}}, {"reaction": "N_O(-1) + v_O(+2) → N_O–v_O(+1)", "binding_eV": {"HSE06": 0.95, "PBE0": 0.96, "r2SCAN": 0.94, "r2SCAN_in_the_large_cell": 0.95}}, {"reaction": "N_O(-1) + v_O(+1) → N_O–v_O(0)", "binding_eV": {"HSE06": 0.54, "PBE0": 0.55, "r2SCAN": 0.54, "r2SCAN_in_the_large_cell": 0.54}}, {"reaction": "N_O(-1) + v_O(0) → N_O–v_O(-1)", "binding_eV": {"HSE06": 0.14, "PBE0": 0.14, "r2SCAN": 0.15, "r2SCAN_in_the_large_cell": 0.15}}, {"reaction": "N_O(-1) + v_O(-1) → N_O–v_O(-2)", "binding_eV": {"HSE06": -0.13, "PBE0": -0.13, "r2SCAN": -0.12, "r2SCAN_in_the_large_cell": -0.11}}], "by_fermi_level_in_HSE06": [{"fermi_level": "the host's own trapped hole's", "reaction": "N_O(+6) + v_O(+2) + e⁻ → N_O–v_O(+7)", "binding_eV": {"HSE06": -1.32}}, {"fermi_level": "mid-gap", "reaction": "N_O(-1) + v_O(+2) → N_O–v_O(+1)", "binding_eV": {"HSE06": 0.95}}, {"fermi_level": "the conduction band's bottom", "reaction": "N_O(-1) + v_O(-2) → N_O–v_O(-2) + e⁻", "binding_eV": {"HSE06": -0.17}}], "between_neutral_defects_in_HSE06": {"binding_eV": {"HSE06": 2.98}, "with_their_carriers_in_the_crystal": []}, "further_apart_in_r2SCAN": {"charge": 1, "about": "Some pairings beyond nearest neighbours, on the nearest pair's kinds of site, each relaxed once at its spin, with no search. A negative energy means that it's bound more strongly.", "pairings": [{"sites_apart_Å": 3.56, "energy_above_the_nearest_pair_eV": {"r2SCAN": 0.53}}, {"sites_apart_Å": 4.03, "energy_above_the_nearest_pair_eV": {"r2SCAN": 0.28}}, {"sites_apart_Å": 4.03, "energy_above_the_nearest_pair_eV": {"r2SCAN": 0.48}}, {"sites_apart_Å": 4.17, "energy_above_the_nearest_pair_eV": {"r2SCAN": 0.43}}, {"sites_apart_Å": 4.26, "energy_above_the_nearest_pair_eV": {"r2SCAN": 0.26}}, {"sites_apart_Å": 4.61, "energy_above_the_nearest_pair_eV": {"r2SCAN": 0.55}}, {"sites_apart_Å": 4.72, "energy_above_the_nearest_pair_eV": {"r2SCAN": 0.58}}, {"sites_apart_Å": 4.81, "energy_above_the_nearest_pair_eV": {"r2SCAN": 0.65}}]}}, "stable_charges_in_HSE06": [7, 6, 5, 4, 3, 1, 0, -1, -2], "charge_transition_levels": [{"transition": "(+7/+6)", "above_valence_band_eV": {"HSE06": 0.25, "PBE0": 0.62, "r2SCAN": -0.49, "r2SCAN_in_the_large_cell": -0.45}, "below_conduction_band_in_HSE06_eV": 5.44}, {"transition": "(+6/+5)", "above_valence_band_eV": {"HSE06": 0.98, "PBE0": 1.37, "r2SCAN": 0.26, "r2SCAN_in_the_large_cell": 0.24}, "below_conduction_band_in_HSE06_eV": 4.7}, {"transition": "(+5/+4)", "above_valence_band_eV": {"HSE06": 1.01, "PBE0": 1.38, "r2SCAN": 0.14, "r2SCAN_in_the_large_cell": 0.18}, "below_conduction_band_in_HSE06_eV": 4.68}, {"transition": "(+4/+3)", "above_valence_band_eV": {"HSE06": 1.23, "PBE0": 1.61, "r2SCAN": 0.51, "r2SCAN_in_the_large_cell": 0.5}, "below_conduction_band_in_HSE06_eV": 4.46}, {"transition": "(+3/+1)", "above_valence_band_eV": {"HSE06": 1.28, "PBE0": 1.66, "r2SCAN": 0.48, "r2SCAN_in_the_large_cell": 0.48}, "below_conduction_band_in_HSE06_eV": 4.41}, {"transition": "(+1/0)", "above_valence_band_eV": {"HSE06": 4.04, "PBE0": 4.42, "r2SCAN": 3.26, "r2SCAN_in_the_large_cell": 3.26}, "below_conduction_band_in_HSE06_eV": 1.65}, {"transition": "(0/-1)", "above_valence_band_eV": {"HSE06": 4.42, "PBE0": 4.8, "r2SCAN": 3.68, "r2SCAN_in_the_large_cell": 3.69}, "below_conduction_band_in_HSE06_eV": 1.27}, {"transition": "(-1/-2)", "above_valence_band_eV": {"HSE06": 5.59, "PBE0": 5.99, "r2SCAN": 4.74, "r2SCAN_in_the_large_cell": 4.74}, "below_conduction_band_in_HSE06_eV": 0.1}], "levels_of_metastable_charges_between": [{"transition": "(+3/+2)", "above_valence_band_eV": {"HSE06": 1.47, "r2SCAN": 0.55}, "below_conduction_band_in_HSE06_eV": 4.21}, {"transition": "(+2/+1)", "above_valence_band_eV": {"HSE06": 1.09, "r2SCAN": 0.42}, "below_conduction_band_in_HSE06_eV": 4.6}], "levels_at_or_just_beyond_an_edge_in_HSE06": [{"transition": "(-2/-3)", "above_valence_band_eV": {"HSE06": 5.81, "PBE0": 6.22, "r2SCAN": 4.95, "r2SCAN_in_the_large_cell": 4.96}, "below_conduction_band_in_HSE06_eV": -0.13, "below_conduction_band_in_PBE0_eV": 0.23}], "parts_alone": {"N_O": {"stable_charges_in_HSE06": [6, 5, 4, 2, -1], "charge_transition_levels": [{"transition": "(+6/+5)", "above_valence_band_eV": {"HSE06": 0.22, "PBE0": 0.6, "r2SCAN": -0.72, "r2SCAN_in_the_large_cell": -0.7}, "below_conduction_band_in_HSE06_eV": 5.47}, {"transition": "(+5/+4)", "above_valence_band_eV": {"HSE06": 0.53, "PBE0": 0.91, "r2SCAN": -0.15, "r2SCAN_in_the_large_cell": -0.15}, "below_conduction_band_in_HSE06_eV": 5.15}, {"transition": "(+4/+2)", "above_valence_band_eV": {"HSE06": 1.26, "PBE0": 1.64, "r2SCAN": 0.43, "r2SCAN_in_the_large_cell": 0.42}, "below_conduction_band_in_HSE06_eV": 4.43}, {"transition": "(+2/-1)", "above_valence_band_eV": {"HSE06": 1.71, "PBE0": 2.1, "r2SCAN": 0.93, "r2SCAN_in_the_large_cell": 0.94}, "below_conduction_band_in_HSE06_eV": 3.97}], "levels_of_metastable_charges_between": [{"transition": "(+4/+3)", "above_valence_band_eV": {"HSE06": 1.31, "PBE0": 1.7, "r2SCAN": 0.51, "r2SCAN_in_the_large_cell": 0.51}, "below_conduction_band_in_HSE06_eV": 4.37}, {"transition": "(+3/+2)", "above_valence_band_eV": {"HSE06": 1.21, "PBE0": 1.58, "r2SCAN": 0.35, "r2SCAN_in_the_large_cell": 0.33}, "below_conduction_band_in_HSE06_eV": 4.48}, {"transition": "(+2/+1)", "above_valence_band_eV": {"HSE06": 1.81, "PBE0": 2.2, "r2SCAN": 1.09, "r2SCAN_in_the_large_cell": 1.09}, "below_conduction_band_in_HSE06_eV": 3.87}, {"transition": "(+1/0)", "above_valence_band_eV": {"HSE06": 1.75, "PBE0": 2.12, "r2SCAN": 0.8, "r2SCAN_in_the_large_cell": 0.82}, "below_conduction_band_in_HSE06_eV": 3.94}, {"transition": "(0/-1)", "above_valence_band_eV": {"HSE06": 1.58, "PBE0": 1.98, "r2SCAN": 0.89, "r2SCAN_in_the_large_cell": 0.9}, "below_conduction_band_in_HSE06_eV": 4.11}]}, "v_O": {"stable_charges_in_HSE06": [2, 1, 0, -1, -2], "charge_transition_levels": [{"transition": "(+2/+1)", "above_valence_band_eV": {"HSE06": 3.63, "PBE0": 4.01, "r2SCAN": 2.85, "r2SCAN_in_the_large_cell": 2.85}, "below_conduction_band_in_HSE06_eV": 2.05}, {"transition": "(+1/0)", "above_valence_band_eV": {"HSE06": 4.02, "PBE0": 4.4, "r2SCAN": 3.3, "r2SCAN_in_the_large_cell": 3.3}, "below_conduction_band_in_HSE06_eV": 1.67}, {"transition": "(0/-1)", "above_valence_band_eV": {"HSE06": 5.32, "PBE0": 5.72, "r2SCAN": 4.47, "r2SCAN_in_the_large_cell": 4.47}, "below_conduction_band_in_HSE06_eV": 0.37}, {"transition": "(-1/-2)", "above_valence_band_eV": {"HSE06": 5.64, "PBE0": 6.05, "r2SCAN": 4.76, "r2SCAN_in_the_large_cell": 4.76}, "below_conduction_band_in_HSE06_eV": 0.05}]}}, "states": [{"method": "HSE06", "charge": 7, "stable_for_fermi_levels_eV": [0.0, 0.25], "net_spin_μB": 0, "structure": "One O lies between the sites, with 1 N at 1.24 Å, 3 O at 2.04 to 2.61 Å and 3 Hf at 2.30 to 2.82 Å. One N lies between the sites, with 2 O at 1.23 to 1.24 Å and 2 Hf at 2.40 to 2.84 Å. A 3-fold site of O is empty, 1.03 Å from the O and 2.10 Å from the N. A 3-fold site of O is empty, 2.99 Å from the O and 1.89 Å from the N. A 3-fold site of O is empty, 1.96 Å from the O and 2.07 Å from the N. Those two atoms are 1.24 Å apart. Of the host's other atoms, these have drawn apart: Hf–O from 2.14 to 2.97 Å.", "energy_eV": {"HSE06": 744.529}, "of_which_Kumagai_Oba_correction_eV": 4.098, "nearest_atoms": ["O -0.36 -0.61 0.46", "N 0.34 0.40 0.35", "O 0.20 1.14 1.32", "O -1.99 -0.92 -2.26", "O 0.80 1.25 -2.59", "Hf 1.45 -2.53 1.45", "Hf -1.41 3.26 -0.81", "Hf -0.81 0.25 -3.49", "Hf -1.36 -2.29 -0.76", "Hf -2.00 0.15 1.94", "Hf 1.42 3.03 1.45", "O 2.68 1.72 0.34", "Hf 2.09 0.53 -1.29", "O -0.41 3.64 1.01", "O 0.49 -2.92 -0.42", "O -0.81 -0.56 3.40", "O -2.75 -1.00 0.31", "O 2.40 -0.91 0.20", "O 0.03 -3.79 2.13", "O 0.01 4.52 -1.49", "O 0.45 -1.23 -4.03", "O 1.85 -0.97 2.77", "O -2.29 1.60 0.44", "O -1.83 1.73 -2.15", "O -2.30 -3.59 0.44", "O 2.36 4.32 0.22"], "next_state_found": {"method": "HSE06", "higher_by_eV": {"HSE06": 0.16}, "net_spin_μB": 0, "structure": "One N lies between the sites, with 2 O at 1.22 to 1.23 Å and 1 Hf at 2.25 Å. One O lies between the sites, with 1 N at 1.23 Å, 3 O at 2.12 to 2.72 Å and 2 Hf at 2.30 to 2.57 Å. A 3-fold site of O is empty, 1.59 Å from the N and 2.15 Å from the O. A 3-fold site of O is empty, 2.41 Å from the N and 2.23 Å from the O. A 3-fold site of O is empty, 2.24 Å from the N and 1.04 Å from the O. Those two atoms are 1.23 Å apart. Of the host's other atoms, these have drawn apart: Hf–O from 2.14 to 2.95 Å."}}, {"method": "HSE06", "charge": 6, "stable_for_fermi_levels_eV": [0.25, 0.98], "net_spin_μB": 1, "structure": "One N lies between the sites, with 2 O at 1.32 to 1.35 Å and 2 Hf at 2.37 to 2.69 Å. A 3-fold site of O is empty, 1.94 Å from the N. A 3-fold site of O is empty, 2.06 Å from the N. The two empty sites are 2.83 Å apart. Of the host's other atoms, these have drawn apart: Hf–O from 2.14 to 2.83 Å. Its largest moments, in μB, are 0.62 on N, 0.19 on O and 0.11 on O.", "energy_eV": {"HSE06": 744.78}, "of_which_Kumagai_Oba_correction_eV": 2.94, "nearest_atoms": ["N 0.03 -0.29 0.90", "O -0.10 0.47 1.97", "O -0.49 -1.48 1.21", "O -2.24 -1.56 -1.72", "O 0.53 0.60 -2.09", "Hf -1.67 2.61 -0.28", "Hf -1.07 -0.40 -2.96", "Hf -1.60 -2.90 -0.20", "Hf 1.77 -0.14 -0.71", "Hf 1.12 2.32 2.00", "O 2.41 1.05 0.89", "O -0.68 3.03 1.54", "O 2.19 -1.59 0.73", "O -0.25 3.87 -0.97", "Hf -2.17 -0.49 2.43", "O 0.18 -1.89 -3.50", "O 0.24 -3.62 0.05", "O -2.57 0.97 0.96", "O -2.11 1.09 -1.64", "O 2.07 3.64 0.76"]}, {"method": "HSE06", "charge": 5, "stable_for_fermi_levels_eV": [0.98, 1.01], "net_spin_μB": 0, "structure": "One N lies between the sites, with 2 O at 1.43 to 1.45 Å and 3 Hf at 2.21 to 2.74 Å. One O lies between the sites, with 1 N at 1.43 Å, 2 Hf at 2.19 to 2.35 Å and 4 O at 2.33 to 2.82 Å. A 3-fold site of O is empty, 1.04 Å from the N and 2.04 Å from the O. A 3-fold site of O is empty, 2.98 Å from the N and 2.35 Å from the O. A 3-fold site of O is empty, 2.41 Å from the N and 1.05 Å from the O. Those two atoms are 1.43 Å apart.", "energy_eV": {"HSE06": 745.764}, "of_which_Kumagai_Oba_correction_eV": 1.971, "nearest_atoms": ["N 0.03 -0.39 1.01", "O -0.03 -0.10 -0.39", "O 0.20 0.88 1.70", "Hf 1.38 -2.33 1.50", "Hf -1.32 -2.04 -0.71", "Hf 1.92 0.53 -1.16", "Hf -1.86 0.28 1.94", "Hf -1.42 3.33 -0.73", "O 2.60 1.74 0.40", "Hf 1.36 2.97 1.55", "O -2.11 -0.84 -2.28", "Hf -0.83 0.35 -3.42", "O 0.80 1.36 -2.66", "O -0.45 3.66 1.11", "O 0.49 -2.82 -0.36", "O -2.70 -0.84 0.35", "O -0.87 -0.49 3.64", "O 2.50 -0.84 0.29", "O 0.02 -3.67 2.21", "O -0.01 4.62 -1.40", "O 0.41 -1.17 -3.94", "O 1.94 -0.90 2.92", "O -2.27 -3.42 0.51", "O 2.30 4.34 0.31", "O -1.86 1.83 -2.11"], "next_state_found": {"method": "HSE06", "higher_by_eV": {"HSE06": 0.19}, "net_spin_μB": 0, "structure": "One N lies between the sites, with 2 O at 1.44 to 1.45 Å and 3 Hf at 2.23 to 2.92 Å. A 3-fold site of O is empty, 2.84 Å from the N. A 3-fold site of O is empty, 1.15 Å from the N. The two empty sites are 3.99 Å apart."}}, {"method": "HSE06", "charge": 4, "stable_for_fermi_levels_eV": [1.01, 1.23], "net_spin_μB": 1, "structure": "One N lies between the sites, with 1 O at 1.36 Å and 2 Hf at 2.23 to 2.25 Å. A 3-fold site of O is empty, 2.51 Å from the N. Its largest moments, in μB, are 0.76 on N and 0.14 on O.", "energy_eV": {"HSE06": 746.774}, "of_which_Kumagai_Oba_correction_eV": 1.258, "nearest_atoms": ["N -0.26 -1.23 0.00", "O -0.42 -1.79 1.23", "Hf -1.57 -3.01 -0.29", "O 2.29 0.79 0.85", "Hf 1.69 -0.40 -0.75", "Hf -1.68 2.41 -0.32", "Hf 1.03 1.98 2.05", "O 0.55 0.41 -2.23", "O -0.69 2.89 1.45", "O 2.21 -1.81 0.69", "O -0.25 3.66 -1.04", "O 0.26 -3.89 -0.01", "O -0.21 0.47 2.61", "O -2.96 -1.76 0.75", "O -2.10 0.85 -1.67", "O -2.41 -1.82 -1.88", "O 2.06 3.41 0.73", "O -2.54 0.81 0.91", "Hf -1.96 -0.60 2.39"], "next_state_found": {"method": "HSE06", "higher_by_eV": {"HSE06": 0.06}, "net_spin_μB": 1, "structure": "One N lies 0.85 Å from a 3-fold site of O, with 1 O at 1.36 Å and 3 Hf at 2.24 to 2.46 Å. A 3-fold site of O is empty, 2.35 Å from the N. Of the host's other atoms, these have drawn apart: Hf–O from 2.14 to 3.08 Å. Its largest moments, in μB, are 0.69 on N and 0.18 on O."}}, {"method": "HSE06", "charge": 3, "stable_for_fermi_levels_eV": [1.23, 1.28], "net_spin_μB": 0, "structure": "One N lies 0.71 Å from a 3-fold site of O, with 1 O at 1.49 Å and 3 Hf at 2.15 to 2.31 Å. A 3-fold site of O is empty, 2.45 Å from the N. Of the host's other atoms, these have drawn apart: Hf–O from 2.14 to 3.02 Å.", "energy_eV": {"HSE06": 748.0}, "of_which_Kumagai_Oba_correction_eV": 0.622, "nearest_atoms": ["N -0.14 1.02 -0.66", "O -0.02 0.68 -2.11", "O 2.08 -1.45 1.46", "Hf -1.83 0.11 0.31", "Hf 1.33 2.62 -0.08", "Hf 1.41 -2.71 -0.14", "Hf 0.90 -0.25 2.68", "Hf -1.25 2.33 -2.21", "O -0.77 0.73 2.00", "O 0.57 -1.87 -1.83", "O -0.45 -3.48 -0.22", "O 0.53 3.30 -1.93", "O 2.49 1.09 -1.23", "O -0.31 -1.80 3.22", "O -2.79 1.14 -1.24", "O 1.96 1.19 1.39", "O -2.64 -1.46 1.56", "O -2.25 -1.40 -1.04"], "next_state_found": {"method": "HSE06", "higher_by_eV": {"HSE06": 0.16}, "net_spin_μB": 0, "structure": "One N lies between the sites, with 1 O at 1.51 Å and 3 Hf at 2.17 to 2.77 Å. A 3-fold site of O is empty, 2.41 Å from the N. A 3-fold site of O is empty, 1.04 Å from the N. The two empty sites are 2.83 Å apart."}}, {"method": "HSE06", "charge": 2, "stable_for_fermi_levels_eV": null, "net_spin_μB": 1, "structure": "One N lies on a 3-fold site of O, with 3 Hf at 2.08 to 2.25 Å and 2 O at 2.62 to 2.64 Å. A 3-fold site of O is empty, 2.36 Å from the N. Its largest moments, in μB, are 0.85 on N.", "energy_eV": {"HSE06": 749.472}, "of_which_Kumagai_Oba_correction_eV": 0.248}, {"method": "HSE06", "charge": 1, "stable_for_fermi_levels_eV": [1.28, 4.04], "net_spin_μB": 0, "structure": "One N lies 0.37 Å from a 4-fold site of O, with 4 Hf at 2.06 to 2.29 Å and 1 O at 2.64 Å. A 3-fold site of O is empty, 2.17 Å from the N.", "energy_eV": {"HSE06": 750.562}, "of_which_Kumagai_Oba_correction_eV": 0.044, "nearest_atoms": ["N 0.98 0.22 0.40", "Hf -0.19 -0.93 1.64", "Hf 0.32 1.44 -1.19", "Hf 2.32 -1.25 -0.65", "Hf -2.92 -1.40 -0.71", "Hf 1.92 1.70 1.88", "O -1.94 -1.87 1.07", "O -0.64 0.46 -2.79", "O 0.88 2.86 0.27", "O -1.55 2.25 -1.28", "O 1.81 0.21 -2.17", "O 0.80 -2.48 0.35", "O -1.51 -2.67 -1.43", "O -1.44 0.60 2.19", "O 0.89 0.16 3.17", "O -3.38 0.13 -2.06", "O -3.77 0.22 0.52"]}, {"method": "HSE06", "charge": 0, "stable_for_fermi_levels_eV": [4.04, 4.42], "net_spin_μB": 1, "structure": "One N lies on a 4-fold site of O, with 4 Hf at 2.08 to 2.20 Å and 2 O at 2.62 to 2.68 Å. A 3-fold site of O is empty, 2.34 Å from the N. Its largest moments, in μB, are 0.28 on Hf, 0.17 on Hf and 0.17 on Hf.", "energy_eV": {"HSE06": 754.602}, "of_which_Kumagai_Oba_correction_eV": 0, "nearest_atoms": ["N 1.06 0.23 0.42", "Hf -0.29 -0.90 1.53", "Hf 0.19 1.34 -1.15", "Hf -2.86 -1.35 -0.70", "Hf 1.85 1.68 1.86", "Hf 2.26 -1.26 -0.67", "O -2.03 -1.94 1.13", "O 0.77 2.83 0.25", "O -0.69 0.52 -2.91", "O 1.71 0.18 -2.18", "O 0.81 0.16 3.14", "O 0.74 -2.48 0.30", "O -1.58 -2.74 -1.44", "O -1.63 2.30 -1.35", "O -1.51 0.61 2.18", "O -3.45 0.14 -2.09", "O -3.87 0.23 0.50"]}, {"method": "HSE06", "charge": -1, "stable_for_fermi_levels_eV": [4.42, 5.59], "net_spin_μB": 0, "structure": "One N lies on a 4-fold site of O, with 4 Hf at 2.08 to 2.19 Å and 2 O at 2.56 to 2.68 Å. A 4-fold site of O is empty, 2.51 Å from the N.", "energy_eV": {"HSE06": 759.021}, "of_which_Kumagai_Oba_correction_eV": 0.146, "nearest_atoms": ["N 0.23 -1.23 0.09", "Hf 0.90 0.16 1.49", "Hf -0.84 -0.26 -1.48", "Hf -1.28 -2.36 1.07", "Hf 1.32 2.32 -1.07", "Hf 1.30 -2.77 -1.04", "Hf -1.31 2.77 1.10", "O 2.07 1.69 0.80", "O -2.12 -1.73 -0.79", "O -0.66 1.29 2.46", "O 0.21 1.31 -2.67", "O 0.71 -1.36 -2.54", "O 0.25 3.88 0.13", "O -0.19 -1.36 2.77", "O -0.23 -3.98 -0.09", "O -2.59 0.85 -1.78", "O -2.06 3.44 -0.78", "O -3.02 1.68 0.82"], "next_state_found": {"method": "HSE06", "higher_by_eV": {"HSE06": 0.07}, "net_spin_μB": 0, "structure": "One N lies on a 4-fold site of O, with 4 Hf at 2.08 to 2.20 Å and 2 O at 2.59 to 2.64 Å. A 4-fold site of O is empty, 2.62 Å from the N."}}, {"method": "HSE06", "charge": -2, "stable_for_fermi_levels_eV": [5.59, 5.69], "net_spin_μB": 1, "structure": "One N lies on a 4-fold site of O, with 4 Hf at 2.08 to 2.20 Å and 2 O at 2.58 to 2.65 Å. A 4-fold site of O is empty, 2.62 Å from the N. Its largest moments, in μB, are 0.26 on Hf and 0.21 on Hf.", "energy_eV": {"HSE06": 764.611}, "of_which_Kumagai_Oba_correction_eV": 0.459, "nearest_atoms": ["N 0.21 -0.03 -1.29", "Hf 0.37 1.45 2.64", "Hf -1.71 -1.00 2.21", "Hf 0.85 -1.48 0.06", "Hf -1.32 1.05 -0.31", "Hf 1.25 1.45 -2.47", "Hf -0.89 -1.05 -2.90", "O -2.52 -0.45 0.36", "O -2.16 0.39 -2.23", "O -0.66 2.57 1.05", "O -0.63 -0.05 3.89", "O -0.29 -2.62 -1.56", "O 0.66 0.03 -3.96", "O -0.70 -2.64 1.06", "O -0.26 2.68 -1.54", "O 2.14 0.40 2.98", "O 2.61 -0.44 0.37", "O 1.64 -2.19 1.99", "O 2.09 2.20 -0.65"], "next_state_found": {"method": "HSE06", "higher_by_eV": {"HSE06": 0.19}, "net_spin_μB": 1, "structure": "One N lies on a 4-fold site of O, with 4 Hf at 2.09 to 2.18 Å and 4 O at 2.58 to 2.70 Å. A 3-fold site of O is empty, 2.94 Å from the N. Its largest moments, in μB, are 0.38 on Hf."}}, {"method": "HSE06", "charge": -3, "stable_for_fermi_levels_eV": null, "net_spin_μB": 0, "structure": "One N lies on a 4-fold site of O, with 4 Hf at 2.10 to 2.16 Å and 2 O at 2.61 to 2.62 Å. A 4-fold site of O is empty, 2.59 Å from the N.", "energy_eV": {"HSE06": 770.426}, "of_which_Kumagai_Oba_correction_eV": 0.943}, {"method": "HSE06", "charge": -4, "stable_for_fermi_levels_eV": null, "net_spin_μB": 1, "structure": "One N lies on a 4-fold site of O, with 4 Hf at 2.08 to 2.17 Å and 2 O at 2.62 Å. A 4-fold site of O is empty, 2.58 Å from the N. Its largest moments, in μB, are 0.18 on Hf, 0.17 on Hf, 0.17 on Hf and 0.12 on Hf.", "energy_eV": {"HSE06": 776.422}, "of_which_Kumagai_Oba_correction_eV": 1.603}, {"method": "HSE06", "charge": -5, "stable_for_fermi_levels_eV": null, "net_spin_μB": 0, "structure": "One N lies on a 4-fold site of O, with 4 Hf at 2.07 to 2.20 Å and 2 O at 2.63 to 2.65 Å. A 4-fold site of O is empty, 2.58 Å from the N.", "energy_eV": {"HSE06": 782.67}, "of_which_Kumagai_Oba_correction_eV": 2.43}], "search": {"charges_tried": [-5, -4, -3, -2, -1, 0, 1, 2, 3, 4, 5, 6, 7, 8], "r2SCAN_relaxations_in_the_small_cell": 819, "r2SCAN_relaxations_in_the_main_cell": 98, "HSE06_relaxations": 50}, "host_crystal": {"lattice": "relaxed in r²SCAN", "primitive_cell_Å": ["5.1140 0.0000 -0.0063", "0.0000 5.1815 0.0000", "-0.8642 0.0000 5.2243"], "atoms_Å": ["Hf 0.8923 0.2168 1.5230", "Hf 3.3574 4.9648 3.6950", "Hf 3.7896 2.8075 1.0828", "Hf 0.4602 2.3740 4.1351", "O -0.1845 3.8465 2.7241", "O 4.4343 1.3350 2.4938", "O 4.0022 1.2557 5.1060", "O 0.2476 3.9258 0.1120", "O 1.6318 0.8613 3.4243", "O 2.6180 4.3202 1.7937", "O 2.1859 3.4521 4.4058", "O 2.0639 1.7294 0.8121"], "static_permittivity_in_r2SCAN_xx_yy_zz": [19.8, 18.3, 15.0], "supercells": {"small": {"atoms": 96, "nearest_image_Å": 10.6}, "main": {"atoms": 144, "nearest_image_Å": 12.4, "matrix": [[-1, 2, -1], [1, 2, 1], [2, -1, -1]], "k_point": [0.23, -0.23, -0.208]}, "large": {"atoms": 288, "nearest_image_Å": 15.9}}}, "notes_on_the_results": {"notes_with_values_in_HSE06_unless_they_name_another_method": ["N_O–v_O(+7) has more of the host's atoms off their sites than at +1, so its further carriers may be held by the rearranged host as much as by the defect.", "N_O–v_O(+7) has a charge correction of 4.1 eV, so its energy is less sure.", "N_O–v_O(+7) fits a point charge poorly, so its correction may be off by 0.3 eV, by a rough estimate.", "N_O–v_O(+6) has a charge correction of 2.9 eV, so its energy is less sure.", "N_O–v_O(+6) fits a point charge poorly, so its correction may be off by 0.2 eV, by a rough estimate.", "N_O–v_O(+5) has more of the host's atoms off their sites than at +1, so its further carriers may be held by the rearranged host as much as by the defect.", "N_O–v_O(-3) has another spin within 0.1 eV, so its spin is undecided.", "N_O(+6) has more of the host's atoms off their sites than at -1, so its further carriers may be held by the rearranged host as much as by the defect.", "N_O(+6) has a charge correction of 3.3 eV, so its energy is less sure.", "N_O(+6) fits a point charge poorly, so its correction may be off by 0.2 eV, by a rough estimate.", "N_O(+5) fits a point charge poorly, so its correction may be off by 0.2 eV, by a rough estimate.", "N_O(+3) has more of the host's atoms off their sites than at -1, so its further carriers may be held by the rearranged host as much as by the defect.", "v_O(-2) has another spin within 0.1 eV, so its spin is undecided.", "In HSE06 the host traps a hole by itself, 0.10 eV from the band's edge, so a further one that a defect holds no more than 0.05 eV deeper isn't counted."]}, "run_times": ["search of many r²SCAN relaxations, four at a time, in the small cell, 18 runs (95 to 96 atoms): 2,118 to 5,727 s each on 16 vCPUs (AMD EPYC).", "r²SCAN relaxation, in the main cell, 107 runs: 77 to 466 s each on 8 vCPUs (AMD EPYC, Intel Xeon).", "HSE06 band edges, in the primitive cell (12 atoms): 17 s on 32 vCPUs (AMD EPYC).", "r²SCAN band edges, in the primitive cell, 2 runs (12 atoms): 8 to 42 s each on 32 vCPUs (AMD EPYC).", "HSE06 relaxation, in the main cell, 51 runs: 7 to 28 s each on one H100.", "r²SCAN relaxation, in the large cell: 94 s on 32 vCPUs (AMD EPYC).", "r²SCAN relaxation, in the large cell, 10 runs: 7 to 16 s each on one H100.", "PBE0 relaxation, in the main cell, 11 runs: 7 to 13 s each on one H100.", "PBE0 band edges, in the primitive cell (12 atoms): 15 s on 32 vCPUs (AMD EPYC)."]}